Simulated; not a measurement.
{"formula": "HfMnIr2", "space_group": "Pmmm", "property": "orbital make-up of the electronic states", "method": {"name": "r²SCAN, with Löwdin's projections of the states", "program": "our DFT code", "known_error": "In our tests on 61 crystals, our DFT code and VASP agreed within 0.05 eV on a centre and 1 point on a share nine times in ten, but another choice of orbitals often changes a share by 10 to 60% of itself, and typically moves a centre by 0.1 eV, or by 0.3 for an early metal's d and 0.7 for a metal's p."}, "notes": ["Our DFT code projects the states on free atoms' orbitals, made orthogonal by Löwdin's method, and our own script averages over energy, so counts and shares are approximate.", "A shell's centre is the mean energy of the middle 80% of its filled states, over all its element's atoms, and its marks are the means around their 10% and 90% points. Its count includes its share of the bonds, so a formally empty shell has one too.", "Energies are from the Fermi level, and states are counted down to −12 eV, or −17 for Hf 5d. A shell may have gaps between its marks, so its centre is a mean and needn't be a level. Weight in a distant band can pull a mark far out, and the centre too.", "Densities of states are of both spins, and are converged to about 5%, except beside narrow peaks and in dips. Those at the Fermi level are averaged over about 0.1 eV, so beside a steep edge they take in its tail.", "The rest of the states lies in shells that aren't named, such as most elements' outer s, or in no orbital, as between the atoms. Most metals' empty p shells aren't projected on, so their neighbours' counts and shares take in part of that weight.", "These states are calculated without spin–orbit coupling, which would split Hf 5d and Ir 5d.", "The remaining notes are on the crystal's structure and ground state.", "r²SCAN can give a metal moments that are too large, or that the real one lacks, and can choose the wrong order."], "caution": "The crystal's structure or ground state is in some doubt; see the notes after the results.", "structure": {"cell": {"a": 3.067, "b": 3.457, "c": 5.938}, "sites": [["Hf", "1a", 0, 0, 0], ["Mn", "1c", 0, 0, 0.5], ["Ir", "2t", 0.5, 0.5, 0.2605]], "relaxed_in": "r²SCAN", "starting_structure": "a calculated one from the Alexandria database"}, "values": {"filled_shells": {"Hf 5d": {"electrons_per_atom": 3.0, "centre_eV": -3.33, "lower_mark_eV": -5.5, "upper_mark_eV": -0.9}, "Mn 3d": {"electrons_per_atom": 5.5, "centre_eV": -3.05, "lower_mark_eV": -5.0, "upper_mark_eV": -1.1}, "Ir 5d": {"electrons_per_atom": 8.1, "centre_eV": -3.01, "lower_mark_eV": -5.0, "upper_mark_eV": -1.0}}, "states_at_the_fermi_level_per_eV_per_atom": 0.27, "mean_states_per_eV_per_atom_in_ranges_from_the_fermi_level": {"−1.5 to 0 eV": 0.78, "−0.3 to 0 eV": 0.33, "0 to 0.3 eV": 0.25, "0 to 1.5 eV": 0.42}, "shares_at_the_fermi_level_percent": {"Ir 5d": 35, "Hf 5d": 17, "Mn 3d": 15, "the rest": 33}, "states_at_the_fermi_level_per_eV_per_atom_of_its_element": {"Hf 5d": 0.19, "Mn 3d": 0.16, "Ir 5d": 0.19}}, "ground_state": {"method": "r²SCAN", "program": "our DFT code", "energy_above_hull_meV_per_atom": 45, "magnetic_order": "antiferromagnetic"}, "notes_on_the_results": {"notes": ["Within 1.5 eV of the Fermi level the density of states, per eV and atom and averaged over about 0.1 eV, is highest (1.13) at the upper end of that range. Within 1.5 eV of the Fermi level it is lowest (0.21) at +0.55 eV.", "The remaining notes are on the crystal's structure and ground state.", "The crystal's relaxation began in space group P4/mmm with 4 atoms in the primitive cell, and didn't keep that symmetry.", "The crystal lies 45 meV per atom above another structure of this formula, one from OQMD in space group P4/mmm.", "Against the structure on which the magnetic orders were first compared, the lowest one's relaxation strains the crystal by up to 6.8%."]}, "run_times": {"this_property": ["Our DFT code, r²SCAN single point with density of states (8 atoms, 490 k-points, 2,736-point k-mesh for the density of states, spin-polarised): 89 s on 16 vCPUs (Intel Xeon)."]}}